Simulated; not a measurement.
{"formula": "SbPO4", "space_group": "Cmcm", "property": "spin–orbit splittings at the band edges", "method": {"name": "r²SCAN with spin–orbit coupling", "program": "dft", "known_error": "In our tests on 11 semiconductors with no atom heavier than tellurium, r²SCAN's split-off energies were typically 5% under the measured ones (in Carrier and Wei, arXiv:cond-mat/0403409), while its gaps are usually too narrow, and its spin splittings have had only one test against measurement (Sakano et al., arXiv:1205.3005)."}, "notes": ["The bands, and so the gap, were made self-consistent with spin–orbit coupling, with no atom moved.", "The crystal has an inversion, which with time reversal keeps every level twofold, so no band's spins are split.", "Coordinates of k are in the reciprocal axes of the conventional cell.", "The remaining notes are on the crystal's structure and ground state.", "The gap in r²SCAN is typically 20 to 30% too narrow, by our tests."], "values": {"r²SCAN_gap_without_the_coupling_eV": 4.23, "r²SCAN_gap_with_the_coupling_eV": 4.17, "valence_top_at": "near k = (0.5, 0.5, 0.44)", "conduction_bottom_at": "near k = (1, 0, 0.4)", "valence_spin_splitting_meV": 0, "valence_spin_splitting_coefficient_α_eV_Å": 0, "conduction_spin_splitting_meV": 0, "conduction_spin_splitting_coefficient_α_eV_Å": 0}, "structure": {"cell": {"a": 6.841, "b": 6.597, "c": 7.376}, "sites": [["Sb", "4c", 0, 0.1032, 0.25], ["P", "4c", 0, 0.674, 0.25], ["O", "8f", 0, 0.1675, 0.5904], ["O", "8g", 0.1803, 0.5397, 0.25]], "relaxed_in": "r²SCAN", "starting_structure": "a calculated one from the Alexandria database"}, "ground_state": {"method": "r²SCAN", "program": "dft", "energy_above_hull_meV_per_atom": 56, "magnetic_order": "none"}, "notes_on_the_results": {"notes": ["Without the coupling, neither edge is a threefold level that lies clear of the other bands, so no split-off energy is given.", "The remaining notes are on the crystal's structure and ground state.", "The crystal lies 56 meV per atom above another structure of this formula, one from the Materials Project in space group P2_1/m, whose strongest bonds, judged by their lengths, form layers."]}, "run_times": {"this_property": ["r²SCAN+SOC single point with band energies (12 atoms, 75 k-points, with a search for the band edges over many further k-points): 12 s on 16 vCPUs (Intel Xeon)."]}}